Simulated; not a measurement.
{"formula": "C30H26I2N6Pd", "space_group": "P-1", "property": "Bader charges", "method": {"name": "r²SCAN+rVV10, with Bader's analysis of the density", "program": "our DFT code", "known_error": "In our tests on over 100 crystals, our DFT code's and VASP's mean charges of an element differed by 0.01 e in the median, and by about 0.3 e at most, in perchlorates, where our DFT code's match a calculation with all the electrons."}, "notes": ["Sites are numbered by element in the order of the structure's list, and are given only where an element's atoms differ by 0.05 e or more.", "A Bader charge is not an oxidation state: in a salt it's usually smaller, and in an alloy it also counts how the atoms share the space.", "Our own script averages the atoms' charges, and gives any maximum of the density on a bond between two like atoms of a non-metal or metalloid to those atoms.", "The values leave out spin–orbit coupling.", "The remaining notes are on the crystal's structure and ground state.", "In a crystal of molecules, the gap in r²SCAN+rVV10 was typically 35 to 45% narrower than by G₀W₀ in our tests.", "With spin–orbit coupling a gap in r²SCAN+rVV10 is usually too narrow, so it needn't be nearer the real one than the gap without."], "caution": "The crystal's structure or ground state is in some doubt; see the notes after the results.", "structure": {"cell": {"a": 8.725, "b": 9.518, "c": 9.416, "alpha": 104.42, "beta": 88, "gamma": 114.4}, "sites": [["N", "2i", 0.2756, 0.3214, 0.1608], ["N", "2i", 0.2997, 0.4922, 0.0496], ["N", "2i", 0.362, 0.4757, 0.166], ["H", "2i", 0.0371, 0.0927, 0.7447], ["H", "2i", 0.0504, 0.4464, 0.3241], ["H", "2i", 0.0976, 0.5795, 0.899], ["H", "2i", 0.1186, 0.9337, 0.4813], ["H", "2i", 0.1655, 0.7061, 0.518], ["H", "2i", 0.2602, 0.4477, 0.4394], ["H", "2i", 0.2972, 0.7166, 0.0735], ["H", "2i", 0.3505, 0.3841, 0.6524], ["H", "2i", 0.3754, 0.6425, 0.9082], ["H", "2i", 0.3835, 0.0925, 0.1449], ["H", "2i", 0.4623, 0.1789, 0.613], ["H", "2i", 0.4997, 0.7141, 0.0791], ["H", "2i", 0.5222, 0.9682, 0.6415], ["Pd", "1a", 0, 0, 0], ["C", "2i", 0.0153, 0.1926, 0.7302], ["C", "2i", 0.0346, 0.5494, 0.3102], ["C", "2i", 0.0531, 0.4663, 0.8171], ["C", "2i", 0.0721, 0.8219, 0.3968], ["C", "2i", 0.0806, 0.3378, 0.8388], ["C", "2i", 0.098, 0.6935, 0.4177], ["C", "2i", 0.159, 0.2355, 0.0435], ["C", "2i", 0.1754, 0.3522, 0.9702], ["C", "2i", 0.3046, 0.3546, 0.4229], ["C", "2i", 0.3157, 0.2725, 0.2815], ["C", "2i", 0.3566, 0.3193, 0.5419], ["C", "2i", 0.3724, 0.6517, 0.0256], ["C", "2i", 0.3761, 0.1551, 0.2563], ["C", "2i", 0.42, 0.2043, 0.5192], ["C", "2i", 0.4287, 0.1219, 0.3768], ["I", "2i", 0.2232, 0.9229, 0.8438]], "relaxed_in": "r²SCAN+rVV10", "starting_structure": "a measured one from the Crystallography Open Database"}, "values": {"mean_charges_e": {"N": -0.58, "H": 0.07, "Pd": 0.36, "C": 0.07, "I": -0.41}, "charges_of_unlike_sites_e": {"N1": -0.87, "N2": -0.81, "N3": -0.07, "C1": -0.03, "C2": -0.04, "C3": -0.06, "C4": -0.03, "C5": -0.01, "C6": -0.05, "C7": 0.37, "C8": 0.37, "C9": 0.0, "C10": 0.29, "C11": -0.01, "C12": 0.3, "C13": -0.02, "C14": -0.03, "C15": -0.02}, "mean_basin_volumes_Å3": {"N": 10.8, "H": 6.6, "Pd": 19.8, "C": 10.8, "I": 49.2}}, "ground_state": {"method": "r²SCAN+rVV10", "program": "our DFT code", "energy_above_hull_meV_per_atom": 247, "magnetic_order": "none"}, "notes_on_the_results": {"notes": ["The remaining notes are on the crystal's structure and ground state.", "The crystal's relaxation moved far from the starting structure.", "Its volume ends 8% smaller than in the measured structure from which it began. The calculation leaves out thermal and zero-point expansion."]}, "run_times": {"this_property": ["Our DFT code, r²SCAN+rVV10 single point with Bader charges (65 atoms, 64 k-points): 51 s on 16 vCPUs (Intel Xeon)."]}}